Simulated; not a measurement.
{"material": "rutile TiO₂ with 4 Si for Ti in 8 formula units, with its cations in a quasi-random order, stress-free", "wanted": "its permittivity, soft modes and gap, as a capacitor's dielectric", "series": ["rutile TiO₂ with 4 M for Ti in 8 formula units, with its cations in a quasi-random order, stress-free: M changes", "rutile TiO₂ with n times 1 Si for Ti, with its cations in a quasi-random order, stress-free: the share changes"], "method": "Plane-wave PAW DFT in VASP 6.6.1 (a patched build, r10), at 0 K and without spin, in a neutral periodic cell, Ti₄Si₄O₁₆. It has a cutoff of 600 eV, mostly the GW potentials, a correction for Pulay stress, and 16 k-points, moved a quarter of a step off Γ. Its cations' order is the one in that cell whose pair correlations are nearest to a random alloy's. The learned potential PET-MAD searched for distortions from 34 shaken starts, and PBEsol relaxed its lowest minimum. As the cell repeats, its added Si atoms form an endless network of sites under 4.7 Å apart. Each functional relaxed the atoms and the lattice itself, and went on downhill wherever a vibration at Γ was unstable, alone or with a strain, whose stiffness was taken from the learned potential. So only distortions with this cell's period were tried. Force constants are by central differences: along all 69 directions in PBEsol, and along the soft and polar ones (8 in r²SCAN+rVV10 and 9 in the LDA) in the others, with PBEsol's between the rest. Optical permittivities and Born charges are by perturbation theory, which VASP doesn't have for meta-GGAs. So each permittivity that is labelled r²SCAN+rVV10 has that functional's structure and forces, but PBEsol's optical part and Born charges on that structure. For fields of 1 MV/cm, the atoms are relaxed at fixed strain under the field's forces on their zero-field Born charges, with the symmetry that the field leaves. Gaps are on a finer mesh through Γ. A hybrid's is for the r²SCAN+rVV10 structure, as PBEsol's gap there plus the hybrid's change from it on a coarse mesh. The dielectric-dependent hybrid is PBE0 with its share of exact exchange set to 1 over PBEsol's mean optical permittivity there.", "definitions": "Permittivities are relative and at fixed strain, for one domain with classical ions at 0 K, and have no part from moving walls, hopping defects or carriers. a, b and c are the conventional axes of the ideal rutile structure, as this cell deforms them. Where it shears them, values along a, b and c are along the three perpendicular directions that lie nearest to them. A mean is a third of the trace. A numerical range is for every force constant being 0.1 eV/Å² stiffer or softer, and a permittivity is given as over a value where a direction that carries a dipole is too flat to resolve. The permittivity between two fields is the change in electric displacement over the change in field, each applied to the relaxed cell. An axis's soft mode is the lowest transverse vibration that gives at least a tenth of the ions' permittivity along it, or else the one that gives most. Where several give about a tenth, a slight change in the forces can change which that is. A negative frequency is an imaginary one. A polar distortion is one that allows a polarisation which the ions on their ideal sites wouldn't, and may be only a dopant's off-centring. Shifts are from the nearest ideal sites, less the anions' mean shift. Their polarisation has no part from the electrons, and includes that of the atoms that move around a dopant or vacancy, which isn't ferroelectricity. Space groups hold within 0.012 Å, and coordinations are Hoppe's effective ones. A cell's framework is the bonds of the cations on Ti's sites, up to 1.3 times each one's mean length. The cell counts as its phase while it keeps most of the ideal framework's bonds, gains few others, and keeps roughly its shape, so it may be tilted, distorted, or rebuilt around a dopant.", "known_errors": ["Against measurements, where the first method is judged by marks that were set beforehand. In these checks alone, a cell with any polar distortion counts as having a 1/ε of 0, since none of the measured crystals is ferroelectric.", "1/ε of rutile, anatase, SnO₂ and GeO₂ at room temperature, in r²SCAN+rVV10, PBEsol and the LDA: 7 values are off by a mean 27%, 31% and 21%, or with signs −23%, −31% and −19% (mark 20%). That misses.", "1/ε of rutile, titanates and BaZrO₃ under 50 K, in r²SCAN+rVV10, PBEsol and the LDA: 6 values are off by a mean 32%, 49% and 31%, or with signs −27%, −49% and −2.7% (mark 20%). That misses.", "1/ε between undoped oxides or their axes, in r²SCAN+rVV10, PBEsol and the LDA: 20 changes are off by 23%, 24% and 26% of their mean size (mark 50%); the sign is right in 20, 20 and 20 of 20 (mark 80%). That passes. Scored again afterwards, with each polar cell's own permittivity: 20 changes are off by 24%, 26% and 26% of their mean size; the sign is right in 20, 19 and 20 of 20.", "1/ε with doping or alloying, in rutile, perovskites and MgO, where Al in rutile has only a sign, in r²SCAN+rVV10, PBEsol and the LDA: 7 changes are off by 132%, 122% and 136% of their mean size (mark 50%); the sign is right in 8, 5 and 7 of 10 (mark 80%). That misses. Scored again afterwards, with each polar cell's own permittivity: 7 changes are off by 62%, 72% and 63% of their mean size; the sign is right in 8, 6 and 7 of 10.", "SrTiO₃'s permittivity between ±1 MV/cm at room temperature, from a fit that is probably extrapolated, and which of two directions in rutile a field lowers more, in r²SCAN+rVV10, PBEsol and the LDA: 1 value is off by 39%, 54% and 17%, or with signs 39%, 54% and 17% (mark 30%); the sign is right in 1, 1 and 1 of 1 (mark 100%). That misses.", "Undoped oxides' soft modes at room temperature, in r²SCAN+rVV10, PBEsol and the LDA: 11 values are off by a mean 17%, 27% and 15%, or with signs −14%, −27% and −9% (mark 15%). That misses.", "Undoped oxides' lattice constants at room temperature, in r²SCAN+rVV10, PBEsol and the LDA: 12 values are off by a mean 0.2%, 0.3% and 1.2%, or with signs −0.2%, −0.3% and −1.2% (mark 0.5%). That passes.", "Undoped oxides' optical permittivity, which for the first method is PBEsol's on its structure, in r²SCAN+rVV10, PBEsol and the LDA: 7 values are off by a mean 15%, 16% and 15%, or with signs 15%, 16% and 15% (mark 10%). That misses.", "Undoped oxides' gaps, mostly optical ones, in HSE06, the dielectric-dependent hybrid, r²SCAN+rVV10, PBEsol and the LDA: 18 values are off by a mean 8%, 6%, 29%, 42% and 40%, or with signs −2.6%, 3.0%, −29%, −42% and −40% (mark 10%); 11 changes are off by 38%, 20%, 38%, 48% and 43% of their mean size (mark 50%); the sign is right in 10, 11, 10, 9 and 10 of 11 (mark 80%). That passes.", "Undoped rutile TiO₂ is much too soft here. Its permittivity in r²SCAN+rVV10 is about 270 along a and 440 along c, against a measured 90 and 167 at room temperature, and 115 and 251 at 4 K (Samara and Peercy). So it probably turns polar too readily with strain or dopants. In PBEsol even the stress-free crystal distorts, by its vibration at (½, ½, ¼), which the real one doesn't.", "A ferroelectric cell's permittivity is that of one frozen domain. So a dopant or strain that makes it more polar can lower it here, and yet raise it at room temperature, by bringing the Curie point nearer. No such permittivity has a check against measurements.", "A finer k-mesh moved a soft mode's force constant by up to 0.1 eV/Å² in rutile, anatase and SrTiO₃, which is about 3% of a permittivity of 100, and 30% of one of 1,000. Equivalent axes can differ by as much. Four cases were repeated whole on finer meshes, which moved their gaps by under 1%.", "In the first 63 repeats in Quantum ESPRESSO, with other potentials, PBEsol's 1/ε differed by a median 3%. Soft crystals differed more: KTaO₃'s permittivity was about 330 here and 2,500 there, and BaO's 109 and 75.", "A doped cell is one arrangement, and not an average over them. So the arrangement, and the cell's shape, can decide the sign of a change, and of a trend with the share.", "The learned potential slightly favours polar forms. Of the first 135 cells that were searched again from another seed, two ended lower, by 1 and 4 meV per formula unit. "], "doubts": ["Some of these results are doubtful; see the notes after them."], "static_permittivity_along_a_b_c": {"r²SCAN+rVV10": [36.0, 36.0, 30.5], "PBEsol": [36.4, 36.4, 32.6], "LDA": [32.0, 32.0, 31.0]}, "mean_static_permittivity": {"r²SCAN+rVV10": 34.1, "PBEsol": 35.2, "LDA": 31.7}, "principal_static_permittivities": {"r²SCAN+rVV10": [28.9, 31.1, 42.4], "PBEsol": [28.2, 32.7, 44.6], "LDA": [28.0, 31.2, 35.9]}, "optical_permittivity_along_a_b_c": {"PBEsol on the r²SCAN+rVV10 structure": [5.3, 5.3, 6.19], "PBEsol": [5.27, 5.27, 6.18], "LDA": [5.29, 5.29, 6.17]}, "along b (the most polarisable axis in PBEsol)": {"static_permittivity's_numerical_range": {"r²SCAN+rVV10": [35.3, 36.7], "PBEsol": [35.7, 37.2], "LDA": [31.6, 32.6]}, "permittivity_between_fields_of_±1_MV_per_cm": {"r²SCAN+rVV10": 36.0, "PBEsol": 36.4, "LDA": 32.1}, "polarisation_gained_in_each_field_uC_per_cm2": {"r²SCAN+rVV10": [3.13, 3.06], "PBEsol": [3.16, 3.11], "LDA": [2.77, 2.73]}, "energy_stored_in_each_field_J_per_cm3": {"r²SCAN+rVV10": [1.57, 1.52], "PBEsol": [1.58, 1.54], "LDA": [1.38, 1.36]}}, "soft_mode_along_a_b_c_per_cm": {"r²SCAN+rVV10": [204, 204, 289], "PBEsol": [197, 197, 213], "LDA": [207, 207, 282]}, "its_share_of_the_ions'_permittivity": {"r²SCAN+rVV10": [0.21, 0.21, 0.22], "PBEsol": [0.22, 0.22, 0.1], "LDA": [0.18, 0.18, 0.14]}, "the_cell's_lowest_and_highest_optical_vibration_per_cm": {"PBEsol": [96, 867]}, "gap_eV": {"r²SCAN+rVV10": 2.01, "PBEsol": 1.6, "LDA": 1.56, "HSE06": 3.29, "dielectric-dependent hybrid": 3.35}, "dielectric-dependent_hybrid's_share_of_exact_exchange": 0.179, "space_group": {"r²SCAN+rVV10": "Cm, with a polar distortion", "PBEsol": "Cm, with a polar distortion", "LDA": "Cm, with a polar distortion"}, "a_b_c_A": {"r²SCAN+rVV10": [4.394, 4.394, 2.816], "PBEsol": [4.408, 4.408, 2.818], "LDA": [4.368, 4.368, 2.803]}, "angles_deg": {"r²SCAN+rVV10": [90.1, 89.9, 90.4], "PBEsol": [90.1, 89.9, 90.4], "LDA": [90.1, 89.9, 90.3]}, "volume_per_formula_unit_A3": {"r²SCAN+rVV10": 27.18, "PBEsol": 27.37, "LDA": 26.74}, "mean_polar_shift_of_Ti_along_a_b_c_A": {"r²SCAN+rVV10": [0.05, -0.05, -0.003], "PBEsol": [0.055, -0.055, -0.001], "LDA": [0.052, -0.052, -0.002]}, "polarisation_of_the_ions'_shifts_by_formal_charges_uC_per_cm2": {"r²SCAN+rVV10": 10.9, "PBEsol": 11.6, "LDA": 10.6}, "what_explains_them_in_r²SCAN+rVV10": {"by_element": {"Ti": {"mean_bond_A": 1.926, "shortest_bond_A": 1.858, "coordination": 5.8, "largest_shift_A": 0.21, "mean_PBEsol_born_charge_along_a_b_c_e": [5.23, 5.23, 6.58]}, "Si": {"mean_bond_A": 1.797, "shortest_bond_A": 1.748, "coordination": 5.8, "largest_shift_A": 0.13, "mean_PBEsol_born_charge_along_a_b_c_e": [4.4, 4.4, 4.65]}, "O": {"largest_shift_A": 0.2, "mean_PBEsol_born_charge_along_a_b_c_e": [-2.41, -2.41, -2.81]}}, "framework's_bonds": {"ideal": 48, "lost": 0, "new": 0}, "valence_edge": {"over_the_mean_potential_at_the_oxygen_cores_eV": 123.18, "elements'_shares": {"O": 0.99}}, "conduction_edge": {"over_the_mean_potential_at_the_oxygen_cores_eV": 125.19, "elements'_shares": {"Ti": 0.87, "O": 0.1}}}, "changes": {"from": "rutile TiO₂, stress-free", "1000 over the mean static permittivity": {"r²SCAN+rVV10": 26.2, "PBEsol": 26.3, "LDA": 27.5, "methods_agree_on_the_sign": "yes"}, "the permittivity between fields of ±1 MV/cm along the most polarisable axis": {"r²SCAN+rVV10": -268.0, "PBEsol": -378.6, "LDA": -239.9, "methods_agree_on_the_sign": "yes"}, "the gap, in eV": {"r²SCAN+rVV10": -0.2, "PBEsol": -0.27, "LDA": -0.28, "HSE06": -0.11, "dielectric-dependent hybrid": 0.35, "methods_agree_on_the_sign": "no"}}, "r²SCAN+rVV10_structure": {"cell_A": [[4.379, 4.379, 0.0], [4.41, -4.41, 0.007], [-4.399, 0.02, -5.635]], "fractional_positions": {"Ti": "0.3769 0.8932 0.7537; 0.1269 0.6224 0.2538; 0.8707 0.3627 0.7413; 0.5011 0.5329 0.0021", "Si": "0.2419 0.2409 0.4838; 0.6278 0.1452 0.2555; 0.0024 0.9976 0.0047; 0.7548 0.7469 0.5096", "O": "0.3579 0.1711 0.7157; 0.3581 0.5463 0.7162; 0.0393 0.7481 0.5034; 0.4641 0.7481 0.5034; 0.1213 0.3019 0.2427; 0.1220 0.9349 0.2441; 0.1968 0.4942 0.9975; 0.8807 0.0573 0.7614; 0.8809 0.6946 0.7618; 0.5413 0.2409 0.4808; 0.9396 0.2409 0.4808; 0.6344 0.4360 0.2689; 0.3167 0.0075 0.0214; 0.7047 0.0075 0.0214; 0.6391 0.8346 0.2782; 0.8007 0.4942 0.9975"}}, "notes_on_the_results": {"doubts": ["In r²SCAN+rVV10, PBEsol and the LDA the cell is polar, so its permittivity may be a frozen ferroelectric's, and far from that at room temperature."]}, "run_times": ["a search with the learned potential PET-MAD, 4 runs (24 atoms): 68 to 103 s each on 16 vCPUs (AMD EPYC).", "PBEsol relaxation in VASP, 9 runs (24 atoms): 44 to 233 s each on 16 vCPUs (AMD EPYC, Intel Xeon).", "PBEsol forces on displaced atoms in VASP, 10 runs (24 atoms): 454 to 1,030 s each on 16 vCPUs (AMD EPYC, Intel Xeon).", "r²SCAN+rVV10 relaxation in VASP, 4 runs (24 atoms): 213 to 714 s each on 16 vCPUs (AMD EPYC, Intel Xeon).", "PBEsol permittivity and Born charges by perturbation theory in VASP, 3 runs (24 atoms): 470 to 572 s each on 16 vCPUs (AMD EPYC, Intel Xeon).", "r²SCAN+rVV10 forces on displaced atoms in VASP, 7 runs (24 atoms): 329 to 781 s each on 16 vCPUs (AMD EPYC, Intel Xeon).", "r²SCAN+rVV10 relaxation under constant forces in VASP, 2 runs (24 atoms): 649 to 1,077 s each on 16 vCPUs (AMD EPYC).", "r²SCAN+rVV10 levels on a fine mesh in VASP (24 atoms): 223 s on 16 vCPUs (Intel Xeon).", "PBEsol relaxation under constant forces in VASP, 2 runs (24 atoms): 165 to 209 s each on 16 vCPUs (AMD EPYC).", "PBEsol levels on a fine mesh in VASP, 5 runs (24 atoms): 106 to 185 s each on 16 vCPUs (AMD EPYC, Intel Xeon).", "LDA relaxation in VASP, 4 runs (24 atoms): 55 to 256 s each on 16 vCPUs (AMD EPYC).", "LDA forces on displaced atoms in VASP, 4 runs (24 atoms): 66 to 609 s each on 16 vCPUs (AMD EPYC).", "LDA permittivity and Born charges by perturbation theory in VASP (24 atoms): 429 s on 16 vCPUs (AMD EPYC).", "LDA relaxation under constant forces in VASP, 2 runs (24 atoms): 178 to 220 s each on 16 vCPUs (AMD EPYC).", "LDA levels on a fine mesh in VASP (24 atoms): 153 s on 16 vCPUs (AMD EPYC).", "HSE06 single point in VASP, 4 runs (24 atoms): 362 to 506 s each on 32 vCPUs (AMD EPYC, Intel Xeon).", "dielectric-dependent hybrid single point in VASP (24 atoms): 462 s on 32 vCPUs (AMD EPYC)."]}